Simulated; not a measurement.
{"formula": "Rb2Sr2NpS6", "space_group": "C2/m", "property": "electric field gradients and quadrupole couplings", "method": {"name": "r²SCAN+rVV10", "program": "dft", "known_error": "In our tests on 74 crystals, none a known magnet or with a U, 83 quadrupole couplings lay typically 10% from the measured ones, but small ones can be far off, and in four salts with nearly degenerate d orbitals Fe's Mössbauer splittings were mostly 1.6 to 3 times too large."}, "notes": ["The gradients are for atoms at rest. Vzz is the tensor's principal value of largest size. A coupling is the size of eQVzz/h, for the isotope's tabulated quadrupole moment Q (Stone, IAEA, INDC(NDS)-0833, 2021). A site's number counts its element's sites in the structure's order.", "Spin–orbit coupling is left out, which can move the gradients at and beside Np. In our tests it moved some heavy elements' by next to nothing, and Bi's in Bi₂Se₃ by over half.", "The gradients are those of the magnetic state, whose order, uneven filling of the orbitals or slight distortion can give a site a gradient or an asymmetry that the structure's symmetry forbids. Where it makes a site's atoms differ, the largest is given. An NQR line leaves out the hyperfine field of that order, which would split it.", "The remaining notes are on the crystal's structure and ground state.", "A partly filled 5f shell has several states in r²SCAN, and a calculation can end in one that is up to 0.1 eV per atom above the lowest, with another gap and another ranking of the magnetic orders.", "The ground state's moments on neptunium are the spins alone, without the orbital moments that spin–orbit coupling brings. The real moments on neptunium, and their order, may be quite different, or they may vanish.", "r²SCAN puts the filled 5f levels of neptunium too high and the empty ones too low, so the real gap may be much wider than r²SCAN's.", "r²SCAN+rVV10 can choose the wrong magnetic order, or give one to a crystal that really has none."], "structure": {"cell": {"a": 7.317, "b": 12.346, "c": 8.027, "beta": 108.35}, "sites": [["Rb", "4g", 0, 0.1771, 0], ["Sr", "4h", 0, 0.3357, 0.5], ["Np", "2c", 0, 0, 0.5], ["S", "4i", 0.2185, 0, 0.3061], ["S", "8j", 0.2126, 0.1469, 0.6933]], "relaxed_in": "r²SCAN+rVV10", "starting_structure": "a calculated one from the Alexandria database"}, "values": {"sites": {"Rb": {"Vzz_1e21_V_per_m2": -4.24, "asymmetry": 0.44, "Vzz_axis": "at 50° to its shortest bond (to S)", "isotope": "87Rb", "quadrupole_coupling_size_MHz": 13.7, "highest_NQR_line_MHz": 7.06}, "Sr": {"Vzz_1e21_V_per_m2": 3.47, "asymmetry": 0.07, "isotope": "87Sr", "quadrupole_coupling_size_MHz": 25.6, "highest_NQR_line_MHz": 4.26}, "Np": {"Vzz_1e21_V_per_m2": null}, "S1": {"Vzz_1e21_V_per_m2": 3.04, "asymmetry": 0.11, "isotope": "33S", "quadrupole_coupling_size_MHz": 5.1, "highest_NQR_line_MHz": 2.56}, "S2": {"Vzz_1e21_V_per_m2": 3.08, "asymmetry": 0.17, "isotope": "33S", "quadrupole_coupling_size_MHz": 5.16, "highest_NQR_line_MHz": 2.59}}}, "ground_state": {"method": "r²SCAN+rVV10", "program": "dft", "energy_above_hull_meV_per_atom": 99, "magnetic_order": "antiferromagnetic"}, "notes_on_the_results": {"notes": ["In 10²¹ V/m², Vzz comes out as +3.36 (asymmetry 0.05) at Np. That isn't given as a value, since the f shell may be partly filled, and this calculation can't be relied on for which of its orbitals are filled.", "The remaining notes are on the crystal's structure and ground state.", "The spins lie 7.2 Å or more apart and hardly couple, so they would be paramagnetic at all but the lowest temperatures."]}, "run_times": {"this_property": ["r²SCAN+rVV10 single point with electric field gradients (22 atoms, 64 k-points, spin-polarised): 2.3 min on 16 vCPUs (Intel Xeon)."]}}